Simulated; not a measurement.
{"formula": "YPt4Cu", "space_group": "F-43m", "property": "relaxed structure and formation energy", "method": {"name": "r²SCAN", "program": "our DFT code", "known_error": "On alloys and other crystals with few anions or none in our tests, it missed measured formation enthalpies by 0.05 eV per atom and volumes by 1.5% on average. Its competing phases and elements may have used any of our builds. Put on one zero, their energies agreed within 0.13 meV per atom in nine of ten, but about one magnetic run in fifty ended in another state."}, "notes": ["A learned potential took the relaxation's first steps, and DFT finished it. No distortion of lower symmetry was looked for, except any that an order of spins or orbitals brings, so the crystal may be unstable against one.", "The values with spin–orbit coupling rest on a further run, with no atom moved. All the others leave it out. In our tests on six compounds, our DFT code and VASP differed by 0.01 eV per atom on average in the coupling's effect on the formation energy.", "The hull is built from a list of measured and predicted phases of these elements, in the same method. Most of those were relaxed by a learned potential and then loosely by DFT, which in a few left the potential's cell as it was.", "In our tests the cohesive energies of 22 transition metals missed by 0.4 eV per atom on average, and a compound carries its elements' errors in proportion.", "The states at the Fermi level are averaged over about 0.1 eV.", "The formation energy is relative to hcp Y (ferromagnetic in r²SCAN, unlike the real metal; the moments lower that metal by about 40 meV per Y atom), fcc Pt and fcc Cu.", "Our list of phases has no other structure of this formula, so none was compared."], "values": {"formation_energy_eV_per_atom": -0.688, "energy_above_hull_meV_per_atom": 78, "cohesive_energy_eV_per_atom": 5.81, "band_gap_eV": 0.0, "states_at_fermi_level_per_eV_per_atom": 0.68, "unenhanced_sommerfeld_coefficient_mJ_per_K2_per_mol_of_atoms": 1.59, "density_g_per_cm3": 14.9, "volume_Å3_per_atom": 17.32, "magnetic_order": "none", "formation_energy_with_spin_orbit_eV_per_atom": -0.669, "band_gap_with_spin_orbit_eV": 0.0, "states_at_fermi_level_with_spin_orbit_per_eV_per_atom": 0.72, "dimensions_of_bonding": 3, "is_polar": false, "nearest_neighbours_Å": {"Pt–Pt": 2.62, "Pt–Cu": 3.09, "Y–Pt": 3.1}, "neighbours": {"Y": "12 Pt at 3.10 Å and 4 Cu at 3.23 Å", "Pt": "6 Pt (3 at 2.62 and 3 at 2.65 Å), 3 Cu at 3.09 Å and 3 Y at 3.10 Å [icosahedron]", "Cu": "12 Pt at 3.09 Å and 4 Y at 3.23 Å"}, "lowest_mixture_of_other_formulas": [{"formula": "YPt3", "space_group": "Pm-3m", "share_of_atoms": 0.667, "formation_energy_eV_per_atom": -1.057, "structure_is_from": "the Materials Project"}, {"formula": "PtCu", "space_group": "R-3m", "share_of_atoms": 0.333, "formation_energy_eV_per_atom": -0.184, "structure_is_from": "the Materials Project"}], "energy_above_that_mixture_meV_per_atom": 78}, "structure": {"cell": {"a": 7.463}, "sites": [["Y", "4a", 0, 0, 0], ["Pt", "16e", 0.6243, 0.6243, 0.6243], ["Cu", "4c", 0.25, 0.25, 0.25]], "relaxed_in": "r²SCAN", "before_relaxation": {"source": "a calculated one from the Alexandria database", "space_group": "F-43m", "cell": {"a": 7.529}, "sites": [["Y", "4a", 0, 0, 0], ["Pt", "16e", 0.6244, 0.6244, 0.6244], ["Cu", "4c", 0.25, 0.25, 0.25]]}}, "notes_on_the_results": {"notes": ["No lower state came from starting with parallel spins."]}, "run_times": {"relaxation_and_ground_state": ["The learned potential PET-MAD, first guess at the structure, which DFT may not use (6 atoms): 8 s on 4 vCPUs (AMD EPYC).", "Our DFT code, r²SCAN single point, 5 runs (6 atoms): from 6 s (7×7×7 k-mesh, light settings) to 11 s (1,024 k-points) on 4 vCPUs (Intel Xeon), summing to 45 s.", "Our DFT code, r²SCAN relaxation (6 atoms, 7×7×7 k-mesh, 4 steps): 11 s on 4 vCPUs (Intel Xeon).", "Our DFT code, r²SCAN single point with band energies (6 atoms, 432 k-points, bands at 83 k-points): 15 s on 4 vCPUs (Intel Xeon).", "Our DFT code, r²SCAN single point with density of states (6 atoms, 6×6×6 k-mesh, 12×12×12 k-mesh for the density of states): 13 s on 4 vCPUs (Intel Xeon).", "Our DFT code, r²SCAN+SOC single point with density of states (6 atoms, 6×6×6 k-mesh, 12×12×12 k-mesh for the density of states): 14 s on 16 vCPUs (Intel Xeon).", "Together these used 9.9 vCPU-minutes."]}}